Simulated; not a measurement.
{"formula": "Ca2Mn12As7", "space_group": "P-6", "property": "band gap", "method": {"name": "HSE06, without phonons or spin–orbit coupling", "program": "dft", "known_error": "In our tests HSE06 closed several narrow gaps, of up to 0.3 eV, and an optical one of 0.75 eV. A zero can also be false where the real crystal has a lower symmetry."}, "notes": ["The run keeps the crystal's symmetry, so it could miss a gap that needs orbitals or charges to order.", "The remaining notes are on the crystal's structure and ground state.", "r²SCAN can give a metal moments that are too large, or that the real one lacks, and can choose the wrong order.", "r²SCAN's large moments on Mn made several metals' volumes over 5% too large in our tests."], "caution": "The crystal's structure or ground state is in some doubt; see the notes after the results.", "values": {"band_gap_eV": 0.0}, "structure": {"cell": {"a": 10.167, "c": 3.927}, "sites": [["Ca", "1a", 0, 0, 0], ["Ca", "1d", "1/3", "2/3", 0.5], ["Mn", "3j", 0.0953, 0.3794, 0], ["Mn", "3j", 0.3867, 0.2171, 0], ["Mn", "3k", 0.051, 0.7612, 0.5], ["Mn", "3k", 0.5406, 0.1143, 0.5], ["As", "1e", "2/3", "1/3", 0], ["As", "3j", 0.0862, 0.6221, 0], ["As", "3k", 0.2476, 0.0425, 0.5]], "relaxed_in": "r²SCAN", "starting_structure": "a guess, made by putting other elements into another crystal's structure, and relaxing or resizing it with learned potentials"}, "ground_state": {"method": "r²SCAN", "program": "dft", "energy_above_hull_meV_per_atom": 72, "band_gap_eV": 0.0, "magnetic_order": "antiferromagnetic"}, "notes_on_the_results": {"notes": ["The remaining notes are on the crystal's structure and ground state.", "A non-collinear magnetic order, of which none was calculated, is likely to be lower.", "In its magnetic order, a distortion shifts atoms by up to 0.05 Å, which is averaged out in the structure that is given."]}, "run_times": {"this_property": ["HSE06 single point with band energies (42 atoms, 10 k-points, bands at 3 k-points, spin-polarised): 2.5 min on 32 vCPUs (AMD EPYC).", "HSE06 single point (42 atoms, 10 k-points, spin-polarised): 3.8 min on 32 vCPUs (Intel Xeon).", "Together these used 3.3 vCPU-hours."]}}